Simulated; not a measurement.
{"formula": "NbFeB", "space_group": "P-62m", "property": "orbital make-up of the electronic states", "method": {"name": "r²SCAN, with Löwdin's projections of the states", "program": "our DFT code", "known_error": "In our tests on 61 crystals, our DFT code and VASP agreed within 0.05 eV on a centre and 1 point on a share nine times in ten, but another choice of orbitals often changes a share by 10 to 60% of itself, and typically moves a centre by 0.1 eV, or by 0.3 for an early metal's d and 0.7 for a metal's p."}, "notes": ["Our DFT code projects the states on free atoms' orbitals, made orthogonal by Löwdin's method, and our own script averages over energy, so counts and shares are approximate.", "A shell's centre is the mean energy of the middle 80% of its filled states, over all its element's atoms, and its marks are the means around their 10% and 90% points. Its count includes its share of the bonds, so a formally empty shell has one too.", "Energies are from the Fermi level, and states are counted down to −12 eV, or −17 for Nb 4d and B 2p. A shell may have gaps between its marks, so its centre is a mean and needn't be a level. Weight in a distant band can pull a mark far out, and the centre too.", "Densities of states are of both spins, and are converged to about 5%, except beside narrow peaks and in dips. Those at the Fermi level are averaged over about 0.1 eV, so beside a steep edge they take in its tail.", "The rest of the states lies in shells that aren't named, such as most elements' outer s, or in no orbital, as between the atoms. Most metals' empty p shells aren't projected on, so their neighbours' counts and shares take in part of that weight.", "The remaining notes are on the crystal's structure and ground state.", "A real form can lie above another if it is made at high pressure or temperature. DFT can also misrank two forms, as r²SCAN puts rutile above anatase, and hcp Co above bcc.", "r²SCAN puts the magnetic metals Cr, Fe and Co too low in energy beside many of their compounds, so one that has been made can seem unstable, most of all where that element is among its competing phases.", "r²SCAN can give a metal moments that are too large, or that the real one lacks, and can choose the wrong order."], "caution": "The crystal's structure or ground state is in some doubt; see the notes after the results.", "structure": {"cell": {"a": 6.036, "c": 3.171}, "sites": [["Nb", "3f", 0.4094, 0, 0], ["Fe", "3g", 0.7569, 0, 0.5], ["B", "1a", 0, 0, 0], ["B", "2d", "1/3", "2/3", 0.5]], "relaxed_in": "r²SCAN", "starting_structure": "a calculated one from the Materials Project"}, "values": {"filled_shells": {"Nb 4d": {"electrons_per_atom": 4.2, "centre_eV": -3.06, "lower_mark_eV": -6.7, "upper_mark_eV": -0.9}, "Fe 3d": {"electrons_per_atom": 6.7, "centre_eV": -2.43, "lower_mark_eV": -4.6, "upper_mark_eV": -0.8}, "B 2p": {"electrons_per_atom": 2.7, "centre_eV": -3.52, "lower_mark_eV": -5.7, "upper_mark_eV": -1.4}}, "states_at_the_fermi_level_per_eV_per_atom": 0.4, "mean_states_per_eV_per_atom_in_ranges_from_the_fermi_level": {"−1.5 to 0 eV": 0.71, "−0.3 to 0 eV": 0.36, "0 to 0.3 eV": 0.38, "0 to 1.5 eV": 0.5}, "shares_at_the_fermi_level_percent": {"Fe 3d": 45, "Nb 4d": 40, "B 2p": 11, "the rest": 4}, "states_at_the_fermi_level_per_eV_per_atom_of_its_element": {"Nb 4d": 0.49, "Fe 3d": 0.54, "B 2p": 0.13}}, "ground_state": {"method": "r²SCAN", "program": "our DFT code", "energy_above_hull_meV_per_atom": 62, "magnetic_order": "ferrimagnetic"}, "notes_on_the_results": {"notes": ["Within 1.5 eV of the Fermi level the density of states, per eV and atom and averaged over about 0.1 eV, is highest (1.05) at −1.10 eV. Within 1.5 eV of the Fermi level it is lowest (0.35) at +0.20 eV.", "The remaining notes are on the crystal's structure and ground state.", "Another structure of this formula, one built by analogy in space group Cmcm, lies 9 meV per atom below the crystal.", "A non-collinear magnetic order, of which none was calculated, is likely to be lower.", "In its magnetic order, a distortion shifts atoms by up to 0.01 Å, which is averaged out in the structure that is given."]}, "run_times": {"this_property": ["Our DFT code, r²SCAN single point with density of states (9 atoms, 539 k-points, 3,549-point k-mesh for the density of states, spin-polarised): 54 s on 16 vCPUs (AMD EPYC)."]}}